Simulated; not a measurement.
{"formula": "Bi6MnTe10", "space_group": "R-3m", "property": "dielectric response", "method": {"name": "r²SCAN+rVV10 finite displacements for the vibrations and the Born charges, by forces and Berry phases, and PBEsol+U (U = 3.9 eV on Mn) perturbation theory for the electronic permittivity, at 0 K, in its magnetic order", "program": "dft", "known_error": "In our tests on magnetic insulators, nearly all with a U, PBEsol's electronic permittivity on its own structures was typically 17% above the measured one (17 crystals, whose mean errors ran from 5 to 40%), and in CrN, where it stood in as it does here, both permittivities were about 35% above those of one measured film, but no tested crystal was made of layers or chains."}, "notes": ["The indices and the reflectance, at normal incidence, hold well below the gap and above the vibrations, and the polarisability is by Clausius and Mossotti's relation. A single permittivity is a mean over directions, and the single index and the reflectance follow from the mean electronic permittivity. The principal indices are listed lowest first, and the birefringence is their spread.", "Tensors have x along a and y in the plane of a and b, and a Born tensor is that of the atom at its site's listed position, with a row for each direction of the field. An element's sites are numbered in the structure's order.", "The listed frequencies are harmonic, at Γ and transverse, with each degenerate set given once. Stability away from Γ wasn't calculated.", "The remaining notes are on the crystal's structure and ground state.", "The ground state's band edges weren't searched for again with spin–orbit coupling, so its gap with that may be too wide. The ground state's two gaps alone don't show whether spin–orbit coupling has inverted the bands.", "Without spin–orbit coupling, the gap in r²SCAN+rVV10 of a compound of Pb, Bi or Po can be far wider than the real one, as it is in PbTe and Bi₂Te₃.", "With spin–orbit coupling a gap in r²SCAN+rVV10 is usually too narrow, unless the bands are inverted, so it needn't be nearer the real one than the gap without.", "r²SCAN+rVV10 can choose the wrong magnetic order, or give one to a crystal that really has none."], "caution": "Some of these results are doubtful; see the notes after them.", "structure": {"cell": {"a": 4.361, "c": 104.449}, "sites": [["Bi", "6c", 0, 0, 0.2368], ["Bi", "6c", 0, 0, 0.2984], ["Bi", "6c", 0, 0, 0.4692], ["Mn", "3a", 0, 0, 0], ["Te", "6c", 0, 0, 0.0513], ["Te", "6c", 0, 0, 0.1162], ["Te", "6c", 0, 0, 0.181], ["Te", "6c", 0, 0, 0.348], ["Te", "6c", 0, 0, 0.4133]], "relaxed_in": "r²SCAN+rVV10", "starting_structure": "a guess, made by putting other elements into another crystal's structure, and relaxing or resizing it with learned potentials"}, "values": {"static_permittivity": 67.9, "electronic_permittivity": 26.4, "ionic_permittivity": 41.5, "refractive_index": 5.14, "principal_refractive_indices": [4.581, 5.391, 5.391], "birefringence": 0.809, "reflectance_below_the_gap": 0.454, "electronic_polarisability_Å3_per_formula_unit": 122, "static_permittivity_tensor": [[88.5, 0, 0], [0, 88.5, 0], [0, 0, 26.7]], "electronic_permittivity_tensor": [[29.1, 0, 0], [0, 29.1, 0], [0, 0, 21.0]], "born_charges_e": [{"site": "Bi1", "mean": 5.82, "tensor": [[7.24, 0, 0], [0, 7.24, 0], [0, 0, 2.99]]}, {"site": "Bi2", "mean": 5.27, "tensor": [[6.45, 0, 0], [0, 6.45, 0], [0, 0, 2.91]]}, {"site": "Bi3", "mean": 5.86, "tensor": [[7.29, 0, 0], [0, 7.29, 0], [0, 0, 3.0]]}, {"site": "Mn", "mean": 3.74, "tensor": [[3.98, 0, 0], [0, 3.98, 0], [0, 0, 3.26]]}, {"site": "Te1", "mean": -2.89, "tensor": [[-3.83, 0, 0], [0, -3.83, 0], [0, 0, -1.01]]}, {"site": "Te2", "mean": -5.21, "tensor": [[-5.74, 0, 0], [0, -5.74, 0], [0, 0, -4.14]]}, {"site": "Te3", "mean": -3.24, "tensor": [[-4.4, 0, 0], [0, -4.4, 0], [0, 0, -0.94]]}, {"site": "Te4", "mean": -4.33, "tensor": [[-4.69, 0, 0], [0, -4.69, 0], [0, 0, -3.6]]}, {"site": "Te5", "mean": -3.16, "tensor": [[-4.31, 0, 0], [0, -4.31, 0], [0, 0, -0.85]]}], "infrared_active_frequencies_cm-1": [13, 18, 37, 54, 57, 71, 87, 95, 103, 108, 114, 125, 136, 146, 149, 155], "permittivity_that_each_adds": [0.26, 0.0, 0.01, 11.6, 0.0, 23.4, 0.41, 3.75, 0.27, 0.0, 0.67, 0.35, 0.78, 0.0, 0.0, 0.05], "other_optical_frequencies_cm-1": [13, 19, 27, 38, 44, 61, 65, 77, 104, 108, 110, 118, 119, 147, 148, 149], "highest_polar_longitudinal_frequency_cm-1": 156}, "ground_state": {"method": "r²SCAN+rVV10", "program": "dft", "energy_above_hull_meV_per_atom": 4, "magnetic_order": "ferromagnetic", "kind_of_order_is_decided_in_this_method": false}, "notes_on_the_results": {"notes": ["Perturbation theory here doesn't take r²SCAN with spin, so the electronic permittivity is PBEsol+U's, on the same structure. HSE06 gave no electronic permittivity. The response to a field didn't converge with the k-points of our usual mesh, and no finer one was run. So PBEsol stood in for HSE06, with a U of 3.9 eV on Mn. In our tests PBEsol+U's value was 8 to 34% above HSE06's in seven magnets, and 81% in one with a narrow gap, so it doesn't compare well with another crystal's in HSE06.", "Of the 41.5 that the ions add to the mean permittivity, 23.4 comes from the vibration at 71 cm⁻¹ (kinetic energy 60% Te and 39% Bi), 11.6 from that at 54 cm⁻¹ (56% Te and 35% Bi) and 3.75 from that at 95 cm⁻¹ (58% Te, 28% Mn and 14% Bi). The lowest vibration that adds 0.1 or more is at 13 cm⁻¹ (52% Bi and 44% Te), and adds 0.26. The polar vibrations' mean frequency, weighted by what each adds and taken over inverse squares, is 62 cm⁻¹.", "The lowest optical vibration's kinetic energy is 52% Bi and 44% Te, and the highest one's 66% Mn, 22% Te and 13% Bi.", "The lowest frequency is too near zero to tell whether the crystal would distort, since for such a vibration a real one under 20 cm⁻¹ can't be told from an imaginary one.", "Spin–orbit coupling more than halves the gap in r²SCAN+rVV10, so these values, which leave it out, may be far off.", "With so narrow a gap the electronic permittivity can be far off.", "The structure's symmetry forbids piezoelectricity.", "A comparison in PBEsol, with a U of 3.9 eV on Mn, without dispersion forces, on the crystal relaxed again, gave no result. In PBEsol+U the least direct gap is only 0.30 eV, under our limit of 0.3 eV, below which the response to a field may not be converged. That relaxation, and any run in PBEsol with phonons or Berry phases, count in this record's times, but not in its values.", "A separate calculation in HSE06, on the structure that is given, and free to go on to a finer k-mesh, gave a mean electronic permittivity of 20.85.", "The remaining notes are on the crystal's structure and ground state.", "The magnetic order is undecided, since the lowest states are too close to rank with confidence."]}, "run_times": {"this_property": ["r²SCAN+rVV10 finite-difference Γ-point phonons with their ground state (17 atoms, 100 k-points, spin-polarised): 13 min on 16 vCPUs (Intel Xeon).", "r²SCAN+rVV10 single point with Berry-phase polarisation (17 atoms, 9×9×9 k-mesh, spin-polarised): 2.2 min on 16 vCPUs (Intel Xeon).", "r²SCAN+rVV10 single point with Berry-phase polarisation, 17 runs (17 atoms, 9×9×9 k-mesh, spin-polarised): 2.1 to 8.3 min each on 32 vCPUs, summing to 64 min.", "HSE06 single point (17 atoms, 25 k-points, spin-polarised): 93 s on 16 vCPUs (Intel Xeon).", "HSE06 DFPT permittivity and Born charges with their ground state (17 atoms, 25 k-points, spin-polarised): 88 min on 32 vCPUs (Intel Xeon).", "PBEsol+U single point, 7 runs (17 atoms, spin-polarised): from 9 s (25 k-points, light settings) to 74 s (100 k-points) on 4 vCPUs, summing to 2.9 min.", "PBEsol+U single point (17 atoms, 200 k-points, spin-polarised): 29 s on 16 vCPUs (AMD EPYC).", "PBEsol+U search for the lowest filling of the orbitals, 3 runs (17 atoms, 16 k-points, spin-polarised, light settings): 39 s to 2.0 min each on 4 vCPUs, summing to 3.6 min.", "PBEsol+U single point with band energies, 5 runs (17 atoms, 100 k-points, spin-polarised): from 13 s (bands at 3 k-points) to 26 s (bands at 35 k-points) on 16 vCPUs, summing to 1.7 min.", "PBEsol+U DFPT permittivity and Born charges with their ground state (17 atoms, 100 k-points, further k-points of its own for the field's response, spin-polarised): 11 min on 16 vCPUs (Intel Xeon).", "PBEsol+U relaxation, 2 runs (17 atoms, spin-polarised): 21 s (100 k-points, 4 steps) and 23 s (49 k-points, 8 steps) on 16 vCPUs (AMD EPYC).", "Together these used 89 vCPU-hours."]}}